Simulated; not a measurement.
{"formula": "LaPO4", "space_group": "P6_222", "property": "second-order optical susceptibility", "method": {"name": "the symmetry of the structure as r²SCAN relaxed it, within 0.03 Å", "program": "dft", "known_error": "It is exact for that structure, but the relaxation can lose a weak distortion, and can't find one that the starting structure's symmetry forbids."}, "notes": ["It is zero at low frequency, since the point group allows only d₁₄ = −d₂₅, which Kleinman's symmetry forbids there. At higher frequencies d₁₄ needn't be zero.", "The remaining notes are on the crystal's structure and ground state.", "A real form can lie above another if it is made at high pressure or temperature. DFT can also misrank two forms, as r²SCAN puts rutile above anatase, and hcp Co above bcc.", "The gap in r²SCAN is typically 20 to 30% too narrow, by our tests."], "structure": {"cell": {"a": 7.239, "c": 6.464}, "sites": [["La", "3c", 0.5, 0, 0], ["P", "3d", 0.5, 0, 0.5], ["O", "12k", 0.136, 0.4477, 0.3121]], "relaxed_in": "r²SCAN", "starting_structure": "a calculated one from the Materials Project"}, "values": {"powder_d_pm_per_V": 0.0, "largest_d_with_pump_and_harmonic_polarised_alike_pm_per_V": 0.0}, "ground_state": {"method": "r²SCAN", "program": "dft", "energy_above_hull_meV_per_atom": 36, "magnetic_order": "none"}, "notes_on_the_results": {"notes": ["The remaining notes are on the crystal's structure and ground state.", "The crystal lies 36 meV per atom above another structure of this formula, a measured one (COD 9001647) in space group P2_1/c."]}}